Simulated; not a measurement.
{"formula": "NaCrAsO", "space_group": "Pmma", "property": "relaxed structure and formation energy", "method": {"name": "r²SCAN", "program": "dft", "known_error": "On magnetic metals in our tests, it missed measured formation enthalpies by 0.08 eV per atom and volumes by 2% on average. Its competing phases and elements may have used any of our builds. Put on one zero, their energies agreed within 0.13 meV per atom in nine of ten, but about one magnetic run in fifty ended in another state."}, "notes": ["A learned potential took the relaxation's first steps, and DFT finished it. No distortion of lower symmetry was looked for, except any that an order of spins or orbitals brings, so the crystal may be unstable against one.", "The hull is built from a list of measured and predicted phases of these elements, in the same method. Most of those were relaxed by a learned potential and then loosely by DFT, which in a few left the potential's cell as it was.", "In our tests the cohesive energies of 22 transition metals missed by 0.4 eV per atom on average, and a compound carries its elements' errors in proportion.", "The states at the Fermi level are averaged over about 0.1 eV.", "Our list of phases has no other structure of this formula, so none was compared.", "r²SCAN can give a metal moments that are too large, or that the real one lacks, and can choose the wrong order."], "values": {"formation_energy_eV_per_atom": -1.108, "energy_above_hull_meV_per_atom": 266, "cohesive_energy_eV_per_atom": 3.68, "band_gap_eV": 0.0, "states_at_fermi_level_per_eV_per_atom": 0.32, "unenhanced_sommerfeld_coefficient_mJ_per_K2_per_mol_of_atoms": 0.75, "density_g_per_cm3": 4.06, "volume_Å3_per_atom": 16.96, "magnetic_order": "ferromagnetic", "kind_of_order_is_decided_in_this_method": true, "net_moment_μB_per_formula_unit": 2.04, "dimensions_of_bonding": 3, "is_polar": false, "nearest_neighbours_Å": {"Cr–O": 1.87, "Na–O": 2.2, "Cr–As": 2.61}, "neighbours": {"Na": "2 O at 2.20 Å (105° apart) and 3 As (1 at 3.03 and 2 at 3.04 Å)", "Cr": "2 O at 1.87 Å (180° apart), 4 As at 2.61 Å and 2 Cr at 2.78 Å [CrO₂As₄ octahedron, angles 84 to 96°]", "As": "4 Cr at 2.61 Å and 3 Na (1 at 3.03 and 2 at 3.04 Å)", "O": "2 Cr at 1.87 Å (96° apart) and 2 Na at 2.20 Å"}, "shortest_distances_of_other_pairs_Å": {"Na–Na": 3.31, "Na–Cr": 3.42}, "lowest_mixture_of_other_formulas": [{"formula": "NaCrO2", "space_group": "R-3m", "share_of_atoms": 0.5, "formation_energy_eV_per_atom": -2.288, "structure_is_from": "the Materials Project"}, {"formula": "CrAs", "space_group": "P6_3/mmc", "share_of_atoms": 0.25, "formation_energy_eV_per_atom": -0.404, "structure_is_from": "the Materials Project"}, {"formula": "NaAs", "space_group": "P2_1/c", "share_of_atoms": 0.25, "formation_energy_eV_per_atom": -0.516, "structure_is_from": "the Materials Project"}], "energy_above_that_mixture_meV_per_atom": 266}, "structure": {"cell": {"a": 5.557, "b": 3.508, "c": 6.959}, "sites": [["Na", "2e", 0.25, 0, 0.3709], ["Cr", "2b", 0, 0.5, 0], ["As", "2e", 0.25, 0, 0.8069], ["O", "2f", 0.25, 0.5, 0.1789]], "relaxed_in": "r²SCAN", "before_relaxation": {"source": "a calculated one from the Open Quantum Materials Database", "space_group": "Pmma", "cell": {"a": 6.069, "b": 3.221, "c": 7.136}, "sites": [["Na", "2e", 0.25, 0, 0.3699], ["Cr", "2b", 0, 0.5, 0], ["As", "2e", 0.25, 0, 0.774], ["O", "2f", 0.25, 0.5, 0.1596]]}}, "notes_on_the_results": {"notes": ["Through its 3 As and 2 O, Na shares edges with 2 Na and 4 Cr, and corners with 4 Na (Na–O/As–Na 105 to 132°) and 8 Cr. Through its 4 As and 2 O, Cr shares faces with 2 Cr, edges with 4 Na and 2 Cr, and corners with 8 Na and 4 Cr (Cr–As–Cr 118°).", "The formation energy is relative to bcc Na, antiferromagnetic bcc Cr, black As (not its usual form) and O₂ molecules."]}, "run_times": {"relaxation_and_ground_state": ["The learned potential PET-OMat, first guess at the structure, which DFT may not use (8 atoms): 13 s on 4 vCPUs (AMD EPYC).", "r²SCAN single point, 14 runs (8 atoms): from 11 s (240 k-points, light settings) to 29 s (240 k-points, spin-polarised, light settings) on 4 vCPUs (Intel Xeon), summing to 4.6 min.", "r²SCAN single point, 24 runs (spin-polarised): from 6 s (16 atoms, 120 k-points, light settings) to 68 s (16 atoms, 360 k-points) on 16 vCPUs (Intel Xeon), summing to 6.2 min.", "r²SCAN relaxation, 7 runs (spin-polarised): from 7 s (8 atoms, 280 k-points, 2 steps) to 36 s (16 atoms, 144 k-points, 9 steps) on 16 vCPUs (Intel Xeon), summing to 2.8 min.", "r²SCAN single point with band energies (8 atoms, 672 k-points, bands at 290 k-points, spin-polarised): 29 s on 16 vCPUs (Intel Xeon).", "Together these used 2.8 vCPU-hours."]}}